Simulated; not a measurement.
{"formula": "C3H7CoNO7", "space_group": "P2_12_12_1", "property": "band gap and magnetic moments under pressure", "method": {"name": "r²SCAN+U+rVV10 (U = 2.3 eV on Co), from cells of slightly less and more volume with the shape and atoms relaxed, at 0 K", "program": "dft", "known_error": "In our tests of r²SCAN on nine mostly stiff crystals without moments, the gap's dE/d ln V was on average 1.0 eV from the measured one and its dE/dP 7 meV per GPa, though a soft crystal's error per GPa can be many times that, and those tests say nothing of a magnet's slopes."}, "notes": ["The remaining notes are on the crystal's structure and ground state.", "In our tests on oxides, the gap in r²SCAN with a U missed measured ones by 0.5 eV on average, and was about as often too wide as too narrow.", "r²SCAN+U+rVV10 can choose the wrong magnetic order, or give one to a crystal that really has none."], "values": {"gap_slope_with_pressure_meV_per_GPa": null, "gap_slope_with_log_volume_eV": null, "least_direct_gap_slope_with_log_volume_eV": null, "log_moment_slope_with_log_volume": null, "hydrostatic_bulk_modulus_GPa": null}, "structure": {"cell": {"a": 7.638, "b": 7.727, "c": 12.762}, "sites": [["N", "4a", -0.0008, 0.134, 0.2683], ["H", "4a", 0.0471, 0.659, 0.719], ["H", "4a", 0.0587, 0.1029, 0.3391], ["H", "4a", 0.092, 0.7313, 0.2193], ["H", "4a", 0.0933, 0.1737, 0.2137], ["H", "4a", 0.0935, 0.8091, 0.0402], ["H", "4a", 0.205, 0.5281, 0.2909], ["H", "4a", 0.2317, 0.7109, 0.4664], ["Co", "4a", 0.0606, 0.9931, 0.5864], ["C", "4a", 0.078, 0.2227, 0.7636], ["C", "4a", 0.1848, 0.2777, 0.0363], ["C", "4a", 0.1815, 0.7856, 0.973], ["O", "4a", 0.043, 0.3578, 0.0401], ["O", "4a", 0.0848, 0.4867, 0.2735], ["O", "4a", 0.1054, 0.3683, 0.8054], ["O", "4a", 0.1443, 0.6681, 0.9096], ["O", "4a", 0.1857, 0.1184, 0.4643], ["O", "4a", 0.1851, 0.1483, 0.7039], ["O", "4a", 0.2398, 0.182, 0.1098]], "relaxed_in": "r²SCAN+U+rVV10 (U = 2.3 eV on Co)", "starting_structure": "a measured one from the Crystallography Open Database"}, "ground_state": {"method": "r²SCAN+U+rVV10", "program": "dft", "energy_above_hull_meV_per_atom": 222, "band_gap_eV": 3.71, "magnetic_order": "antiferromagnetic"}, "notes_on_the_results": {"notes": ["Under pressure the structure rearranges, with atoms moving by up to 0.12 Å, so the numbers that follow may be far off, and don't count as results. With 2% less and more volume (steps of 0.02 in ln V), and the shape and atoms relaxed, in the same magnetic order, the pressure changes by +0.39 and −0.42 GPa, which is a bulk modulus of 20.2 GPa. Each 1% of volume changes a by 0.13%, b by 0.22% and c by 0.65%. The r²SCAN+U+rVV10 gap changes by −29 meV when squeezed and by +30 meV when stretched, so dE/d ln V is 1.47 eV and dE/dP is −72.5 meV per GPa. The gap stays direct, so the least direct gap has nearly the same slope. The integral of the spin density's size, which is 0.16 μB per atom, changes by −0.04% when squeezed and by +0.03% when stretched, so d ln m/d ln V is 0.02."]}, "run_times": {"this_property": ["r²SCAN+U+rVV10 relaxation in a fixed cell, 8 runs (76 atoms, 75 k-points, spin-polarised): from 5.4 min (5 steps) to 20 min (10 steps) on 16 vCPUs (Intel Xeon), summing to 93 min.", "r²SCAN+U+rVV10 single point with band energies, 3 runs (76 atoms, 75 k-points, bands at 40 k-points, spin-polarised): 4.0 to 4.9 min each on 16 vCPUs (Intel Xeon), summing to 13 min.", "Together these used 28 vCPU-hours."]}}